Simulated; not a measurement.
{"step": "CCO* → CO* + C*", "face": "Ru(10-15)", "about": "Part of a network of reactions for the thermal atomic layer deposition of Ru on itself. The slab was cut from the crystal at rev-vdW-DF2's lattice (a = 2.711, c = 4.276 Å), and is 7.2 Å thick, with its lowest 50% of atoms held. It has narrow (0001) terraces, between steps of both close-packed sorts. In rev-vdW-DF2's tests of this slab with Cl, CO and an adatom, a finer k-mesh than the energies' moved an energy of adsorption by up to 0.01 eV (0.6%), a wider cell (where the site was the same) by 0.01 eV (0.6%), and more held layers by 0.13 eV (7.0%), where the percentages are of those energies' mean size.", "method": "Plane-wave PAW DFT in our DFT code. rev-vdW-DF2 made the structures and vibrations, from starts that learned potentials proposed, and r²SCAN+rVV10, optB88-vdW and RPBE are single points on those structures. optB88-vdW is close kin to rev-vdW-DF2, so their agreement shows little, and RPBE has no dispersion, so it binds large fragments too weakly. A star marks what is adsorbed. Each fragment is alone in its cell on a clean face, where a film that grows is crowded and rough. Energies are electronic, with no zero-point energy unless they say so. The slab is Ru80, with its lowest 40 atoms held, in a cell of 1.35 nm² by 22.5 Å, with a dipole correction. Its k-mesh is 2×2 shifted for structures and 3×3 for energies, which are extrapolated from a Gaussian smearing of 0.2 eV. Each energy had a search for lower electronic states. rev-vdW-DF2's also tested for a magnet, and the other methods have spin only where it found one. Wavenumbers are with the slab held still, so by the reduced mass the stretch of a bond to one of its atoms is too low, by up to about half where that atom is much the lighter. Reactants and products are each at their lowest found, and apart, from runs that aren't among those timed here. Atoms count as bonded within 1.22 times the sum of their covalent radii plus 0.1 Å, and hollows of different stacking aren't told apart.", "search": "The learned potential PET-MAD began 18 scans and 40 guesses with the bonds half made, and refined the lowest, which it also tried at 24 other places. Another learned potential climbed from 32 copies of the lowest tops. DFT tried 4 of the lowest paths, and a lower one may exist. Moves between sites and conformers are taken to be faster than the step. One calculator jumped between all these structures, which is the likely cause of any warning on its trajectory's energy.", "known_errors": ["Against 15 barriers of small molecules on Ru, Rh, Ir and NiAl, derived from measurements (three are those of functionals that match molecular beams, one of them RPBE), the mean absolute error was 0.41 eV (46% of the mean size) in rev-vdW-DF2, 0.50 (55%) in r²SCAN+rVV10, 0.35 (39%) in optB88-vdW and 0.16 (18%) in RPBE. On average rev-vdW-DF2 put the 7 from the gas 0.56 eV (77%) too low, the 5 splittings on the surface 0.29 eV (31%) too low and the 3 recombinations 0.28 eV (22%) too high. In rev-vdW-DF2, 29 differences between them of over 0.2 eV (0.87 on average) were 58% off, and 86% had the right sign. So rev-vdW-DF2 missed our pass mark (0.2 eV and 25%, with differences under 50% off and 85% right in sign). RPBE met it. Trends between faces are barely tested. No measured case had a halogen, a precursor or a large ligand, or was on Mo or a silicide.", "No measured case had B, Si, P, a bare cluster or a C–C scission, and the error in an energy of formation grows with each atom.", "A random 162 steps were searched again on PET-MAD alone, about three times as hard and from another seed. In rev-vdW-DF2 its top was over 0.1 eV lower (about 14% of a typical barrier) in 24, and that much higher in 11. Only 10 of the lower ones were converged saddles that lead to the products, and those were at most 0.5 eV lower.", "As a test of the program alone, VASP made r²SCAN+rVV10 single points on the same structures for 1099 steps of smaller fragments without spin. Its barriers differed from our DFT code's by a mean 0.004 eV (0.6% of their mean size), and by at most 0.03."], "outcome": "The top is a saddle that was converged on DFT's forces, with a negative curvature along its mode. DFT relaxations from its two sides gave the structures before and after it. Those could stop at 0.05 eV/Å, so either may be a shelf and no true minimum.", "top_above_the_reactants_eV": {"rev-vdW-DF2": 0.57, "r²SCAN+rVV10": 0.64, "optB88-vdW": 0.54, "RPBE": 0.44, "range": "0.20 eV, 37% of their mean size (0.10 eV without RPBE)"}, "reaction_energy_eV": {"rev-vdW-DF2": -0.47, "r²SCAN+rVV10": -0.55, "optB88-vdW": -0.4, "RPBE": -0.33, "range": "0.22 eV, 50% of their mean size (0.15 eV without RPBE)", "signs": "agree"}, "rates": {"about": "By transition-state theory, at kT/h over the highest in free energy of the top and the two sides, with no tunnelling, diffusion or count of equivalent paths. Where two fragments meet, a constant is per site, and is to be multiplied by both coverages. The adsorbate's atoms vibrate harmonically on a rigid slab, with imaginary modes and those under 50 cm⁻¹ raised to that, which understates the entropy of what is loosely bound.", "°C": [200, 300, 400], "forward": {"rev-vdW-DF2_zero_point_change_to_the_top_eV": -0.06, "rev-vdW-DF2_prefactor_over_the_top_at_300_°C_per_s": "4.5e+13", "log10_rate_constant_per_s": {"rev-vdW-DF2": [8.2, 9.2, 9.9], "r²SCAN+rVV10": [7.4, 8.6, 9.4], "optB88-vdW": [8.5, 9.5, 10.2], "RPBE": [9.6, 10.4, 10.9], "range": [2.2, 1.8, 1.5], "range_without_RPBE": [1.1, 0.9, 0.8]}}, "backward": {"rev-vdW-DF2_zero_point_change_to_the_top_eV": -0.02, "rev-vdW-DF2_prefactor_over_the_top_at_300_°C_per_s": "4.1e+13", "log10_rate_constant_per_s": {"rev-vdW-DF2": [2.7, 4.7, 6.0], "r²SCAN+rVV10": [1.1, 3.3, 4.9], "optB88-vdW": [3.7, 5.5, 6.8], "RPBE": [5.6, 7.1, 8.1], "range": [4.5, 3.8, 3.2], "range_without_RPBE": [2.6, 2.2, 1.9]}}}, "in_rev-vdW-DF2": {"apart": {"CCO*": "C to 3 Ru; C to 2 Ru; O to 1 Ru", "C*": "C to 5 Ru", "CO*": "C to 3 Ru; O to 2 Ru"}, "along_the_path": {"before": {"eV_against_the_top_on_the_structures_mesh": -0.41, "parting_C1–C2_Å": 1.44, "bonded": "C to 3 Ru; C to 2 Ru"}, "top": {"eV_against_the_top_on_the_structures_mesh": 0.0, "parting_C1–C2_Å": 1.89, "bonded": "C to 3 Ru; C to 2 Ru"}, "after": {"eV_against_the_top_on_the_structures_mesh": -0.54, "parting_C1–C2_Å": 3.0, "bonded": "C to 3 Ru; C to 2 Ru"}}, "at_the_top": {"bonds_to_the_slab_Å": {"C1–Ru(s)": [1.98, 1.98, 1.99], "C2–Ru(s)": [2.15, 2.17]}, "own_bonds_Å": {"C1–C2": 1.89, "C2–O3": 1.19}, "bader_charge_e": -0.89, "bader_charges_e": {"C1": -0.57, "C2": 0.73, "O3": -1.05}, "work_function_eV": {"clean": 4.87, "with_it": 5.2}, "d_band_centre_of_the_bonded_atoms_when_clean_eV": -1.45, "largest_move_of_a_slab_atom_Å": 0.12, "wavenumbers_cm-1": "447i 84 161 171 293 419 458 590 1685", "structure_Å": "C1 0.00 0.00 -0.17; C2 1.40 0.17 1.09; O3 1.09 0.13 2.24; Ru(s) 0.20 1.45 -1.50; Ru(s) 0.51 -1.37 -1.50; Ru(s) -1.92 -0.20 -0.65; Ru(s) 2.47 1.60 -0.11; Ru(s) 2.76 -1.03 -0.11"}}, "run_times": ["a search for a fragment's poses with the learned potential PET-MAD (83 atoms): 474 s on 16 vCPUs (Intel Xeon).", "a search for a step's saddles with the learned potential PET-MAD (83 atoms): 454 s on 16 vCPUs (Intel Xeon).", "rev-vdW-DF2 search for a saddle and its ends in our DFT code, with the learned potential PET-MAD choosing the steps, 2 runs (83 atoms): 1,134 to 1,504 s each on 16 vCPUs (Intel Xeon).", "rev-vdW-DF2 relaxation of a slab in our DFT code (80 atoms): 45 s on 16 vCPUs (AMD EPYC).", "rev-vdW-DF2 single point on a slab in our DFT code, with a search for lower electronic states, 3 runs (80 to 83 atoms): 29 to 614 s each on 16 vCPUs (AMD EPYC).", "r²SCAN+rVV10 single point on a slab in our DFT code, with a search for lower electronic states, 2 runs (80 to 83 atoms): 156 to 184 s each on 16 vCPUs (AMD EPYC).", "optB88-vdW single point on a slab in our DFT code, with a search for lower electronic states, 2 runs (80 to 83 atoms): 54 to 131 s each on 16 vCPUs (AMD EPYC, Intel Xeon).", "RPBE single point on a slab in our DFT code, with a search for lower electronic states, 2 runs (80 to 83 atoms): 37 to 45 s each on 16 vCPUs (AMD EPYC).", "searches for saddles and their ends with a learned potential, and not DFT (83 atoms): 21 s on one shared H100.", "rev-vdW-DF2 force constants of an adsorbate by finite differences in our DFT code (83 atoms): 633 s on 16 vCPUs (Intel Xeon)."]}